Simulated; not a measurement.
{"formula": "Y2Pt5Cu2Ga", "space_group": "P4/mbm", "property": "electric field gradients and quadrupole couplings", "method": {"name": "r²SCAN", "program": "dft", "known_error": "These runs use's own PAW data, which differ from the ground state's."}, "notes": ["The gradients are for atoms at rest. Vzz is the tensor's principal value of largest size. A coupling is the size of eQVzz/h, for the isotope's tabulated quadrupole moment Q (Stone, IAEA, INDC(NDS)-0833, 2021). A site's number counts its element's sites in the structure's order.", "Spin–orbit coupling is left out, which can move the gradients at and beside Pt. In our tests it moved some heavy elements' by next to nothing, and Bi's in Bi₂Se₃ by over half."], "caution": "Some of these results are doubtful; see the notes after them.", "values": {"sites": {"Y": {"Vzz_1e21_V_per_m2": -4.28, "asymmetry": 0.25}, "Pt1": {"Vzz_1e21_V_per_m2": -21.0, "asymmetry": 0.78, "Vzz_axis": "at right angles to c"}, "Pt2": {"Vzz_1e21_V_per_m2": -12.1, "asymmetry": 0.89, "Vzz_axis": "at right angles to c"}, "Cu": {"Vzz_1e21_V_per_m2": -4.34, "asymmetry": 0.41, "isotope": "63Cu", "quadrupole_coupling_size_MHz": 23.1, "highest_NQR_line_MHz": 11.9}, "Ga": {"Vzz_1e21_V_per_m2": -0.42, "asymmetry": 0.0, "isotope": "69Ga", "quadrupole_coupling_size_MHz": 1.72, "highest_NQR_line_MHz": 0.858}}}, "structure": {"cell": {"a": 9.335, "c": 3.802}, "sites": [["Y", "4g", 0.1747, 0.6747, 0], ["Pt", "2c", 0, 0.5, 0.5], ["Pt", "8j", 0.0669, 0.2036, 0.5], ["Cu", "4g", 0.3765, 0.8765, 0], ["Ga", "2a", 0, 0, 0]], "relaxed_in": "r²SCAN", "starting_structure": "a calculated one from the Alexandria database"}, "ground_state": {"method": "r²SCAN", "program": "dft", "energy_above_hull_meV_per_atom": 32, "magnetic_order": "none"}, "notes_on_the_results": {"notes": ["By Löwdin's projections in the DFT code, Pt1's d orbitals hold 9.07 electrons, and dxy + dx²−y² − (dxz + dyz)/2 − dz² is +0.06, with z along the axis of Vzz; Pt2's d orbitals hold 9.07 electrons, and dxy + dx²−y² − (dxz + dyz)/2 − dz² is +0.06, with z along the axis of Vzz. These counts move charge from anions to cations, so they compare only between sites with like neighbours, and to about 0.03 electron. A positive imbalance makes Vzz more positive, but uneven p orbitals, which aren't counted, often outweigh it.", "The gradient at Pt1 and Pt2 is what is left of large parts that cancel.", "At Y, Cu and Ga, a coarser mesh of k-points may change the gradient by up to a quarter, or by 0.04 × 10²¹ V/m² where it is small.", "We haven't compared a gradient at Pt1 and Pt2 with measurement, so the known error doesn't cover it.", "Where the asymmetry is near 1, Vzz's sign and axis say little."]}, "run_times": {"this_property": ["r²SCAN single point with electric field gradients (20 atoms, 550 k-points): 2.1 min on 4 vCPUs (Intel Xeon).", "r²SCAN single point with electric field gradients on a coarser k-mesh as a check (20 atoms, 256 k-points): 93 s on 4 vCPUs (Intel Xeon).", "r²SCAN single point (20 atoms, 256 k-points): 43 s on 16 vCPUs (Intel Xeon).", "Together these used 26 vCPU-minutes."]}}